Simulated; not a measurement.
{"formula": "BaSb2F12", "space_group": "P-1", "property": "spin–orbit splittings at the band edges", "method": {"name": "r²SCAN with spin–orbit coupling", "program": "dft", "known_error": "In our tests on 11 semiconductors with no atom heavier than tellurium, r²SCAN's split-off energies were typically 5% under the measured ones (in Carrier and Wei, arXiv:cond-mat/0403409), while its gaps are usually too narrow, and its spin splittings have had only one test against measurement (Sakano et al., arXiv:1205.3005)."}, "notes": ["The bands, and so the gap, were made self-consistent with spin–orbit coupling, with no atom moved.", "The crystal has an inversion, which with time reversal keeps every level twofold, so no band's spins are split.", "The remaining notes are on the crystal's structure and ground state.", "The gap of a halide in r²SCAN+rVV10 is typically 25 to 35% too narrow, by our tests."], "structure": {"cell": {"a": 4.916, "b": 4.923, "c": 8.864, "alpha": 101.96, "beta": 91.98, "gamma": 96.95}, "sites": [["Ba", "1a", 0, 0, 0], ["Sb", "2i", 0.4023, 0.3105, 0.7181], ["F", "2i", 0.1253, 0.4637, 0.8501], ["F", "2i", 0.1724, 0.9656, 0.7027], ["F", "2i", 0.2405, 0.4017, 0.547], ["F", "2i", 0.3116, 0.8524, 0.3812], ["F", "2i", 0.3781, 0.336, 0.2176], ["F", "2i", 0.4593, 0.7797, 0.092]], "relaxed_in": "r²SCAN+rVV10", "starting_structure": "a calculated one from the Alexandria database"}, "values": {"r²SCAN_gap_without_the_coupling_eV": 5.91, "r²SCAN_gap_with_the_coupling_eV": 5.92, "valence_top_at": "Γ", "conduction_bottom_at": "Γ", "valence_spin_splitting_meV": 0, "valence_spin_splitting_coefficient_α_eV_Å": 0, "conduction_spin_splitting_meV": 0, "conduction_spin_splitting_coefficient_α_eV_Å": 0}, "ground_state": {"method": "r²SCAN+rVV10", "program": "dft", "energy_above_hull_meV_per_atom": 0, "magnetic_order": "none"}, "notes_on_the_results": {"notes": ["Without the coupling, neither edge is a threefold level that lies clear of the other bands, so no split-off energy is given.", "The remaining notes are on the crystal's structure and ground state.", "The crystal's relaxation began in space group P1 with 15 atoms in the primitive cell, and ended within 0.03 Å of the higher symmetry of space group P-1."]}, "run_times": {"this_property": ["r²SCAN single point (15 atoms, 48 k-points): 9 s on 4 vCPUs (AMD EPYC).", "r²SCAN single point (15 atoms, 192 k-points): 12 s on 16 vCPUs (AMD EPYC).", "r²SCAN single point with band energies (15 atoms, 48 k-points, bands at 184 k-points): 15 s on 16 vCPUs (AMD EPYC).", "r²SCAN single point with band energies (15 atoms, 48 k-points, bands at 37 k-points): 15 s on 4 vCPUs (AMD EPYC).", "r²SCAN+SOC single point with band energies (15 atoms, 48 k-points, with a search for the band edges over many further k-points): 24 s on 16 vCPUs (AMD EPYC).", "Together these used 15 vCPU-minutes."]}}